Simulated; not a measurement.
{"formula": "ScNi2", "space_group": "Fd-3m", "property": "relaxed structure and ground state", "method": {"name": "r²SCAN", "program": "dft", "in_general": "The crystal is relaxed with density functional theory in a plane-wave PAW code, using r²SCAN, a meta-GGA functional, with spin. DFT starts from a learned potential's guess (PET-MAD or PET-OMat) where that lies near the starting structure, and from the starting structure too where the guess goes far. A few collinear magnetic orders are tried wherever a moment survives, and the relaxation keeps the starting symmetry unless such an order lowers it. All this is at 0 K, for perfectly ordered crystals, without zero-point energy, spin–orbit coupling, a Hubbard U or long-range dispersion forces."}, "structure": {"origin_choice": 2, "cell": {"a": 6.848}, "sites": [["Sc", "8a", 0.125, 0.125, 0.125], ["Ni", "16d", 0.5, 0.5, 0.5]], "relaxed_in": "r²SCAN", "starting_structure": "a measured one from the Crystallography Open Database", "before_relaxation": {"space_group": "Fd-3m", "origin_choice": 2, "cell": {"a": 6.906}, "sites": [["Sc", "8a", 0.125, 0.125, 0.125], ["Ni", "16d", 0.5, 0.5, 0.5]]}}, "values": {"volume_Å3_per_atom": 13.38, "density_g_per_cm3": 6.71, "formation_energy_eV_per_atom": -0.488, "cohesive_energy_eV_per_atom": 4.93, "band_gap_eV": 0.0, "magnetic_order": "none"}, "measured": ["Measured at an unlisted temperature: a = 6.906 Å (Izvestiya Akademii Nauk SSSR, Metally, page 203, 1984; COD 1522484). The relaxed volume is 2.5% smaller."], "notes_on_the_results": {"notes": ["Relaxed ScNi₂: space group Fd-3m, 6 atoms in the primitive cell, 13.38 Å³ per atom, 6.71 g/cm³", "Neighbours: Sc has 12 Ni at 2.84 Å and 4 Sc at 2.97 Å. Ni has 6 Ni at 2.42 Å and 6 Sc at 2.84 Å [icosahedron].", "Formation energy: −0.488 eV per atom, from hcp Sc (space group P6_3/mmc, ferromagnetic in r²SCAN, unlike the real metal; the moments lower it by about 40 meV per atom) and ferromagnetic fcc Ni (space group Fm-3m).", "Cohesive energy: 4.93 eV per atom, from free atoms. The elements' own are Sc 4.03, Ni 4.65. The calculated values leave out spin–orbit coupling, which lowers the cohesive energy of this crystal by 0.06 eV per atom, to 4.87. That estimate has only the changes in the elements' own cohesive energies.", "Magnetism: no moments. No lower state came from starting with parallel spins. The first, coarse run had moments, which died in the relaxation.", "Band gap (r²SCAN): none, so it is a metal. The density of states at the Fermi level, averaged over about 0.1 eV, is 0.63 per eV per atom."]}, "run_times": {"this_calculation": ["r²SCAN single point, 5 runs (6 atoms): from 4 s (432 k-points, light settings) to 5 s (10×10×10 k-mesh) on 4 vCPUs (AMD EPYC), summing to 23 s.", "r²SCAN relaxation, 2 runs (6 atoms, 8×8×8 k-mesh, spin-polarised, 4 steps): 9 to 10 s each on 4 vCPUs (AMD EPYC).", "r²SCAN single point with band energies (6 atoms, 8×8×8 k-mesh, bands at 108 k-points): 6 s on 4 vCPUs (AMD EPYC).", "Together these used 3.2 vCPU-minutes."]}}